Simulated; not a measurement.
{"formula": "BeZnGe2As4", "space_group": "I-4", "property": "point defect", "of": {"defect": "Zn vacancy"}, "method": {"name": "DD-RSH-CAM supercell at one k-point, with the atoms held where r²SCAN left them after a search in PBEsol, and corrected for its size", "program": "VASP 6.6.1, with our DFT code for the band gap and the permittivities, and pydefect 0.10.1 for the correction"}, "notes": ["Charges from +2 to −2 were calculated, in a supercell of 48 atoms whose images lie 10.3 Å apart. There, at one mean-value k-point, away from Γ, VASP relaxed 16 defect structures with PBEsol, and then, with r²SCAN, the best at each charge that the defect held. A relaxation stops, often at its first step in the second functional, once it is predicted to gain under 4 meV more in the first or 8 meV in the second, and that gain is counted. One that runs out of steps may have up to 50 meV left. The size correction (after Kumagai and Oba) uses a static permittivity of 13.4 to 13.7 by axis.", "VASP then ran DD-RSH-CAM on four of the defect's structures and on the perfect cell, with the atoms held. Those are the states that were stable in r²SCAN or might become so, and the hybrid hasn't tested any other charge. The valence-band top is the perfect cell's highest level, moved by r²SCAN's step from its k-point to the true top, and the gap of 1.3 eV is DD-RSH-CAM's by our DFT code. DD-RSH-CAM's share of exact exchange falls from 100% at short range to 8% at long range, which is the inverse of the crystal's electronic permittivity, and is half way between at 0.4 Å.", "At a charge of 0 or above, the vacancy's holes can bond the anions around it in many ways. So further starting structures brought those anions together, or moved one towards the empty site. The most promising new structures, if any, were also relaxed in r²SCAN, and count where it finds them clearly lower. A still lower one isn't ruled out."], "caution": "Some of these results are doubtful; see the notes after them.", "structure": {"cell": {"a": 5.53, "c": 11.049}, "sites": [["Be", "2a", 0, 0, 0], ["Zn", "2c", 0, 0.5, 0.25], ["Ge", "2b", 0, 0, 0.5], ["Ge", "2d", 0, 0.5, 0.75], ["As", "8g", 0.2363, 0.2369, 0.12]], "relaxed_in": "r²SCAN", "starting_structure": "a calculated one from the Open Quantum Materials Database"}, "values": {"host_band_gap_eV": 1.34, "stable_charges": null, "transition_levels": [{"charges": "-1/-2", "above_valence_band_eV": null, "below_conduction_band_eV": null}]}, "ground_state": {"method": "r²SCAN", "program": "our DFT code", "energy_above_hull_meV_per_atom": 9, "magnetic_order": "none"}, "notes_on_the_results": {"notes": ["A carrier is widely spread in the hybrid. In so small a cell its exchange with itself and the size correction then make its level too deep, so that isn't settled. In our tests such acceptors came out 0.15 to 0.35 eV deeper than measured.", "A charge of +2 isn't counted, since its last carriers are probably the band's own, which only so small a cell holds near the defect.", "As the Fermi level rises through the gap, the defect's charge seems to go from +2 to −1, then −2. (+2/−1) isn't settled: at a charge of 0, a further hole may well be held like the one before it, but this method can't show by how much. The charge of +2 may not be stable at all, since the state at a charge of 0 may lie lower. (−1/−2) isn't settled, and came out 0.55 eV above the valence-band top and 0.79 eV below the conduction-band bottom.", "Counting from the valence-band top, the study from r²SCAN's energies, in HSE06's gap of 1.3 eV, has (0/−1) shallow, about 0.026 eV from the valence-band top by a hydrogen-like model; (−1/−2) shallow, about 0.1 eV from the valence-band top by a hydrogen-like model.", "At a charge of −2, its 4 nearest As (at first 2.43 Å away) move about 0.25 Å inwards. At a charge of −1, with one unpaired electron, its 4 nearest As (at first 2.43 Å away) move about 0.3 Å inwards. At a charge of +2, one As atom nearby moves 2.2 Å, into the empty site, and then has 3 As at 2.50 Å.", "At a charge of +2 and −1 a carrier has a wide orbital, which in so small a cell gains up to 0.16 eV too much by exchange with itself, so it may be bound that much less.", "These further numbers aren't settled. By DD-RSH-CAM's own states, at +2, 0, −1 and −2, (0/−1) lies 0.25 eV inside the valence band, and (+2/−1) lies 0.08 eV above the valence-band top. The energy of so spread a hole depends on the cell. At its one k-point, the perfect crystal's highest filled level lies 0.20 eV below the valence-band top, and the hole gains up to 0.16 eV by exchange with itself.", "At a charge of +2 it has in effect become As on Zn's site beside a vacancy of As. No barrier to that change was calculated, so a plain vacancy may persist, with other levels. Only the nearest neighbours are listed, so longer bonds may be left out.", "The remaining notes are on the crystal's structure and ground state.", "At its size, the gap in r²SCAN is typically 20 to 40% too narrow, by our tests, and can be under half the real one."], "on_the_method": {"known_error": "This sort of defect wasn't checked systematically, but donors' levels deeper than 0.1 eV were 0.4 eV from measured ones on average, and anion vacancies' 0.2 eV."}}, "run_times": {"this_property": ["Our DFT code, r²SCAN DFPT permittivity and Born charges with their ground state (8 atoms, 128 k-points, 432-point k-mesh for the density and further k-points of its own for the field's response): 1.9 min on 16 vCPUs (AMD EPYC).", "Our DFT code, RPA@r²SCAN dielectric matrix at one q-point with its ground state (8 atoms, 4 k-points, 705 empty bands, 150 eV screening cutoff): 12 s on 16 vCPUs (AMD EPYC).", "Our DFT code, DD-RSH-CAM single point (8 atoms, 5×5×5 k-mesh): 61 s on 16 vCPUs (AMD EPYC).", "Our DFT code, DD-RSH-CAM's screened stand-in single point with band energies (8 atoms, 5×5×5 k-mesh, bands at 3 k-points): 1.7 min on 16 vCPUs (AMD EPYC).", "Our DFT code, r²SCAN single point (8 atoms, 4×4×4 k-mesh): 8 s on 4 vCPUs (AMD EPYC).", "Our DFT code, HSE06 single point with band energies (8 atoms, 5×5×5 k-mesh, bands at 3 k-points): 98 s on 16 vCPUs (AMD EPYC).", "Our DFT code, r²SCAN single point with band energies (8 atoms, 128 k-points, bands at 4 k-points): 11 s on 4 vCPUs (AMD EPYC).", "Our DFT code, r²SCAN DFPT Γ-point phonons, permittivity and Born charges with their ground state (8 atoms, 128 k-points, 432-point k-mesh for the density and further k-points of its own for the field's response): 2.1 min on 16 vCPUs (AMD EPYC).", "pydefect, finite-size charge corrections, 16 runs: 2 to 3 s each on 4 vCPUs (AMD EPYC), summing to 35 s.", "Its runs, timed or not, include those on the perfect crystal, and the semilocal search for the defect's structures."]}}